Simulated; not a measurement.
{"title": "CH₃F breaking its C–F bond, on bare amorphous HfO₂", "sort": "an etchant's dissociation", "process": "chemical etching, by neutral molecules or atoms in a vacuum, with no ions, light or solvent", "equation": "the surface + CH₃F(g) → CH₃ (on 1 O) + F (on 1 Hf)", "notation": "A star marks an atom that is bound to the rest of the solid, a dot a dangling bond, and (g) one molecule or atom in the gas.", "surface": "bare amorphous HfO₂.", "molecules": ["CH₃F, fluoromethane"], "series": [{"series": "A molecule breaks one of its bonds on a bare surface (the surface: bare amorphous HfO₂)", "what_changes": "the etchant", "here": "CH₃F"}, {"series": "A molecule breaks one of its bonds on a bare surface (the etchant: CH₃F)", "what_changes": "the surface and its site", "here": "bare amorphous HfO₂"}], "method": {"slab": "The slab was cut from a glass that the learned potential PET-MAD-S 1.6 quenched from the melt, and that r²SCAN+rVV10 relaxed to zero stress. Its lower part is held, and carries three split water molecules. That potential placed the water, and annealed the slab, and r²SCAN+rVV10 then chose among several forms. For this record DFT relaxed all but the 49 held atoms of the slab's 93 (Hf₂₈H₆O₅₉), in a periodic cell of 11.05 by 10.82 Å at 92° (1.19 nm²) that is 25 Å high.", "dft": "Plane-wave PAW DFT, with a cutoff of 570 eV (around which the plane waves fade out), the Γ point alone, Gaussian smearing of 0.01 eV and a dipole correction. Each gas is one molecule in a box, at the same cutoff. Structures were converged on r²SCAN+rVV10's own forces, to 0.03 eV/Å unless a doubt says otherwise, by our optimiser, in which a learned potential only chooses the next point. Each energy is then a single point with a search for lower electronic states, magnetic ones included. The values in HSE06-D3(BJ), rev-vdW-DF2, RPBE and ωB97M-V are such single points on r²SCAN+rVV10's structures, and not those methods' own minima or saddles. RPBE has no dispersion term, so can put a state that dispersion binds, as it does a large adsorbed molecule, far too high. The values on a finer k-mesh are single points on the same structures.", "search": "Paths were searched with the potential PET-MAD (PET-MAD-S 1.6, learned from r²SCAN without spin), with D3(BJ) added. From 16 choices of reacting atoms it relaxed 112 poses with the bonds half made, tried to climb from 16 of them to saddles, and drove the bonds from 10 other starts, and found 26 paths, repeats included. 5 of the lowest paths were then tried in DFT. Each saddle has a negative curvature in DFT, and was followed down on both sides. A lower path, or another reaction altogether, may exist. Any barrier between the gas and the path's start wasn't searched for in DFT. Beside those counts, a second search from 40 new starts, with another learned potential, offered DFT two further paths. The lowest product was sought from poses of the whole gas, and then by 648 relaxations in another learned potential, with the fragments set down at random sites or as in like cases' products. DFT relaxed 5 of the forms that those searches gave. The times that are listed leave out those searches' runs on the potentials. ", "zero_point_terms": "They are harmonic, from the vibrations of 14 atoms at and around the reacting bonds, with all the others held.", "warnings": "The optimiser's points go through the program's interface for dynamics, which can warn of a trajectory's energy whenever the search jumps to an unrelated structure. A real change of electronic state at a given structure shows against its single point, and is then listed as a doubt."}, "known_errors": ["This sort of step hasn't been checked against measurements. Where 17 saddles from the same search were set against experiments, mostly for small molecules on silicon and metals, r²SCAN+rVV10's energy from the gas was off by 0.38 eV on average (70% of their mean size), and too low in 16.", "In a random 44 steps with a whole barrier, a harder search from another seed moved that by a mean 0.04 eV (3%), and lowered no highest saddle by over 0.05 eV, but in two it found only a barrier 0.3 or 0.5 eV (5 or 48%) higher. Of eight with a partial or stray path, it lowered one by 1.05 eV (75% of those barriers' mean). Of 11 with no barrier, it gave a saddle in one. ", "Energies are electronic ones, extrapolated to no smearing, with no zero-point, thermal or entropy terms and no spin–orbit coupling. They hold for this slab and coverage, and the slab's size wasn't varied for this case.", "The usual search tries only some starts, at nearby pairs of sites, so for a dissociation it can miss a much easier route, such as an attack from another side or by a farther atom."], "doubts": ["This is one patch of 1.2 nm² of one glass, whose sites differ from each other and from other patches'."], "reacting_bonds": {"mechanism_searched": "One C–F bond parts. The halves were drawn towards open atoms of the surface, but are free to end anywhere, or to part further.", "site_and_mechanism": "with F drawn to Hf and C to O", "bonds_to_break": ["F98–C94"], "pairs_that_the_search_drew_together": ["Hf84–F98", "O82–C94"]}, "outcome": "One saddle was found on the path. At the saddle O82–C94 is 2.16 Å and the angle O82–C94–F98 is 148°, so O82 attacks from behind the bond. ", "values": [{"quantity": "barrier", "definition": "The energy of the saddle less that of the path's start.", "eV": {"r²SCAN+rVV10": 0.79, "HSE06-D3(BJ)": 0.95, "rev-vdW-DF2": 0.79, "RPBE": 1.08, "ωB97M-V": 0.92, "r²SCAN+rVV10 on a finer k-mesh": 0.79}, "agreement": "The slab's 4 methods with dispersion span 0.16 eV, or 20% of r²SCAN+rVV10's value.", "zero_point_term_to_add_eV": {"r²SCAN+rVV10": -0.03}}, {"quantity": "saddle's energy from the gas", "definition": "The energy of the saddle less that of the reactants apart. It's negative where the saddle lies below the gas's level.", "eV": {"r²SCAN+rVV10": -0.24, "HSE06-D3(BJ)": 0.03, "rev-vdW-DF2": -0.07, "RPBE": 0.75, "ωB97M-V": -0.13, "r²SCAN+rVV10 on a finer k-mesh": -0.25}, "agreement": "The slab's 4 methods with dispersion lie on both sides of zero, and span 0.27 eV, or 112% of r²SCAN+rVV10's value. RPBE, without dispersion, has the opposite sign to r²SCAN+rVV10.", "zero_point_term_to_add_eV": {"r²SCAN+rVV10": 0.02}}, {"quantity": "reverse barrier", "definition": "The energy of the saddle less that of the path's end.", "eV": {"r²SCAN+rVV10": 2.69, "HSE06-D3(BJ)": 2.93, "rev-vdW-DF2": 2.59, "RPBE": 2.72, "ωB97M-V": 2.84, "r²SCAN+rVV10 on a finer k-mesh": 2.68}, "agreement": "The slab's 4 methods with dispersion span 0.34 eV, or 13% of r²SCAN+rVV10's value.", "zero_point_term_to_add_eV": {"r²SCAN+rVV10": -0.03}}, {"quantity": "adsorption energy", "definition": "The energy of the path's start less that of the reactants apart. It's negative where the gas binds, before it reacts. Only places near the reacting sites were searched.", "eV": {"r²SCAN+rVV10": -1.03, "HSE06-D3(BJ)": -0.92, "rev-vdW-DF2": -0.86, "RPBE": -0.33, "ωB97M-V": -1.05, "r²SCAN+rVV10 on a finer k-mesh": -1.04}, "agreement": "The slab's 4 methods with dispersion agree on the sign, and span 0.19 eV, or 18% of r²SCAN+rVV10's value. RPBE, without dispersion, has the same sign as r²SCAN+rVV10.", "zero_point_term_to_add_eV": {"r²SCAN+rVV10": 0.05}}, {"quantity": "reaction energy", "definition": "The energy of the path's end less that of the reactants apart. It's negative where the step releases energy. The product is the minimum in which this path ends, and may not be the lowest.", "eV": {"r²SCAN+rVV10": -2.93, "HSE06-D3(BJ)": -2.9, "rev-vdW-DF2": -2.66, "RPBE": -1.97, "ωB97M-V": -2.97, "r²SCAN+rVV10 on a finer k-mesh": -2.93}, "agreement": "The slab's 4 methods with dispersion agree on the sign, and span 0.31 eV, or 11% of r²SCAN+rVV10's value. RPBE, without dispersion, has the same sign as r²SCAN+rVV10.", "zero_point_term_to_add_eV": {"r²SCAN+rVV10": 0.06}}], "rate_constants": {"about": "log₁₀ of rates in s⁻¹ over one saddle at one site, by harmonic transition-state theory. Each takes its method's energies, and r²SCAN+rVV10's quantum vibrations of the atoms that the zero-point terms cover, with those under 50 cm⁻¹ raised to that. The spread is that of the methods with dispersion. It isn't the whole error, since tunnelling, other paths, anharmonic motion and the other atoms' entropy are left out. None is given where a barrier is too low for the theory, or from a molecule that the method binds by under 3kT. They haven't been checked against measurements, and aren't rates of growth or etching.", "tables": [{"of": "From the gas over the saddle. It's for a free site and an ideal gas at 1 Torr, and holds while adsorbed molecules mostly desorb again. None is given where they would mostly fill the site.", "rates": [{"celsius": 250, "log10_per_second": {"r²SCAN+rVV10": 3.3, "HSE06-D3(BJ)": 0.7, "rev-vdW-DF2": 1.7, "RPBE": -6.2, "ωB97M-V": 2.3}, "spread_in_decades": 2.6}, {"celsius": 600, "log10_per_second": {"r²SCAN+rVV10": 2.8, "HSE06-D3(BJ)": 1.2, "rev-vdW-DF2": 1.8, "RPBE": -2.9, "ωB97M-V": 2.2}, "spread_in_decades": 1.6}]}, {"of": "From the path's start over the saddle. The molecule can desorb instead, so this doesn't rank gases by how readily they react.", "rates": [{"celsius": 25, "log10_per_second": {"r²SCAN+rVV10": -1.3, "HSE06-D3(BJ)": -4.0, "rev-vdW-DF2": -1.3, "RPBE": -6.2, "ωB97M-V": -3.5}, "spread_in_decades": 2.7}, {"celsius": 250, "log10_per_second": {"r²SCAN+rVV10": 4.3, "HSE06-D3(BJ)": 2.7, "rev-vdW-DF2": 4.3, "RPBE": 1.5, "ωB97M-V": 3.0}, "spread_in_decades": 1.6}, {"celsius": 600, "log10_per_second": {"r²SCAN+rVV10": 7.3, "HSE06-D3(BJ)": 6.3, "rev-vdW-DF2": 7.3, "RPBE": 5.6, "ωB97M-V": 6.5}, "spread_in_decades": 1.0}]}, {"of": "Backwards from the path's end over the saddle.", "rates": [{"celsius": 25, "log10_per_second": {"r²SCAN+rVV10": -32.8, "HSE06-D3(BJ)": -36.9, "rev-vdW-DF2": -31.1, "RPBE": -33.4, "ωB97M-V": -35.4}, "spread_in_decades": 5.8}, {"celsius": 250, "log10_per_second": {"r²SCAN+rVV10": -13.4, "HSE06-D3(BJ)": -15.7, "rev-vdW-DF2": -12.5, "RPBE": -13.8, "ωB97M-V": -14.9}, "spread_in_decades": 3.2}, {"celsius": 600, "log10_per_second": {"r²SCAN+rVV10": -3.1, "HSE06-D3(BJ)": -4.5, "rev-vdW-DF2": -2.5, "RPBE": -3.3, "ωB97M-V": -4.0}, "spread_in_decades": 2.0}]}]}, "notes": ["A separate search over sites and conformers found no product of this equation alone that lies more than 0.05 eV below this path's."], "states": {"about": "All of these are r²SCAN+rVV10's, unless a key names another method. An atom's number is its place in the cell, and a bonded neighbour is any atom within about 1.3 times the sum of the covalent radii, which at a saddle can be a mere contact. Energies count from the surface before the step, with any arriving gas far away. An imaginary wavenumber is from DFT's curvature along a direction that the optimiser's model gave, so its size is a lower limit. Stiff vibrations are the harmonic ones above 1300 cm⁻¹, of the atoms around the reacting bonds alone. A slab's gap and edges are those of the whole thin slab at its k-points, surface states and underside included, so they aren't the material's own. Where a molecule has no bound empty level, its LUMO is a state of its box. The dipole is the whole cell's, and is positive where its positive end is on top.", "in_order": [{"state": "the surface before the step", "is": "a minimum", "bonded_neighbours_Å": {"O82": "Hf64 1.97, Hf74 2.01", "Hf84": "O68 2.01, O83 2.01, O54 2.02, O81 2.06, O78 2.22"}, "bader_charges_e": {"O82": -1.26, "Hf84": 2.67}, "gap_eV": {"r²SCAN+rVV10": 4.29, "HSE06-D3(BJ)": 5.35}, "band_edges_from_the_vacuum_eV": {"r²SCAN+rVV10": {"highest_filled": -7.09, "lowest_empty": -2.8}, "HSE06-D3(BJ)": {"highest_filled": -7.79, "lowest_empty": -2.43}}, "dipole_e_Å": -0.37}, {"state": "the arriving gas", "is": "a molecule of CH₃F", "lengths_Å": {"F98–C94": 1.39}, "stiff_vibrations_per_cm": [1481, 1491, 1491, 3025, 3110, 3112], "bonded_neighbours_Å": {"C94": "H96 1.09, H97 1.09, H95 1.09, F98 1.39", "F98": "C94 1.39"}, "bader_charges_e": {"C94": 0.62, "F98": -0.67}, "homo_lumo_gap_eV": {"r²SCAN+rVV10": 8.36, "HSE06-D3(BJ)": 9.09}}, {"state": "the path's start", "is": "a minimum", "energy_eV": -1.03, "lengths_Å": {"F98–C94": 1.45, "Hf84–F98": 2.23, "O82–C94": 3.12}, "stiff_vibrations_per_cm": [1449, 1470, 1473, 3077, 3201, 3210], "bonded_neighbours_Å": {"O82": "Hf64 1.99, Hf74 2.01", "Hf84": "O68 2.01, O81 2.07, O83 2.07, O54 2.07, O78 2.21, F98 2.23", "C94": "H95 1.08, H97 1.08, H96 1.09, F98 1.45", "F98": "C94 1.45, Hf84 2.23"}, "bader_charges_e": {"O82": -1.28, "Hf84": 2.72, "C94": 0.46, "F98": -0.68, "sum over the atoms from the gas": 0.03}, "gap_eV": {"r²SCAN+rVV10": 4.37, "HSE06-D3(BJ)": 5.45}, "dipole_e_Å": 0.12}, {"state": "the saddle", "is": "a saddle", "energy_eV": -0.24, "lengths_Å": {"F98–C94": 1.82, "Hf84–F98": 2.09, "O82–C94": 2.16}, "imaginary_wavenumber_per_cm": 531, "stiff_vibrations_per_cm": [1410, 1443, 3130, 3286, 3392], "bonded_neighbours_Å": {"O82": "Hf74 2.02, Hf64 2.10", "Hf84": "O68 2.04, O81 2.05, O83 2.13, O54 2.14, O78 2.18, F98 2.09", "C94": "H97 1.07, H95 1.07, H96 1.08", "F98": "Hf84 2.09"}, "bader_charges_e": {"O82": -1.24, "Hf84": 2.74, "C94": 0.21, "F98": -0.66, "sum over the atoms from the gas": -0.08}, "gap_eV": {"r²SCAN+rVV10": 4.31, "HSE06-D3(BJ)": 5.44}, "dipole_e_Å": -0.14}, {"state": "the path's end", "is": "a minimum", "energy_eV": -2.93, "lengths_Å": {"F98–C94": 3.64, "Hf84–F98": 1.91, "O82–C94": 1.43}, "stiff_vibrations_per_cm": [1475, 1486, 1501, 2999, 3069, 3104], "bonded_neighbours_Å": {"O82": "C94 1.43, Hf74 2.16, Hf64 2.18", "Hf84": "F98 1.91, O68 2.05, O81 2.07, O83 2.17, O78 2.20, O54 2.24", "C94": "H95 1.09, H96 1.09, H97 1.09, O82 1.43", "F98": "Hf84 1.91"}, "bader_charges_e": {"O82": -1.26, "Hf84": 2.75, "C94": 0.53, "F98": -0.72, "sum over the atoms from the gas": -0.13}, "gap_eV": {"r²SCAN+rVV10": 4.38, "HSE06-D3(BJ)": 5.48}, "dipole_e_Å": -0.3}]}, "structures": {"about": "Positions in Å of the reacting groups and the atoms that hold them, with the vacuum along +z. The minima and saddles are r²SCAN+rVV10's. The slab is periodic in its plane, so two bonded atoms may be printed a cell apart.", "the path's start": "O54 0.50 6.82 13.93; Hf64 2.32 10.17 14.89; O68 3.05 8.13 14.27; Hf74 4.60 11.90 16.31; O78 0.88 4.97 15.85; O81 3.36 5.25 15.41; O82 3.10 10.62 16.67; O83 0.98 8.52 15.90; Hf84 2.00 6.81 15.35; C94 2.58 8.10 18.44; H95 3.52 8.62 18.51; H96 2.31 7.55 19.34; H97 1.79 8.75 18.07; F98 2.78 7.08 17.43", "the saddle": "O54 0.50 6.82 13.94; Hf64 2.31 10.18 14.83; O68 3.07 8.12 14.28; Hf74 4.62 11.97 16.27; O78 0.92 4.95 15.84; O81 3.40 5.24 15.25; O82 3.12 10.69 16.69; O83 1.00 8.58 15.85; Hf84 2.04 6.78 15.41; C94 3.24 8.69 17.51; H95 3.84 8.60 16.63; H96 3.78 8.74 18.44; H97 2.20 8.94 17.49; F98 2.77 6.94 17.37", "the path's end": "O54 0.47 6.85 13.95; Hf64 2.28 10.09 14.77; O68 3.07 8.13 14.26; Hf74 4.69 12.06 16.18; O78 0.96 4.94 15.83; O81 3.42 5.23 15.17; O82 3.09 10.70 16.69; O83 1.03 8.65 15.82; Hf84 2.10 6.79 15.48; C94 2.35 10.62 17.91; H95 2.40 9.60 18.29; H96 2.76 11.31 18.65; H97 1.30 10.88 17.73; F98 2.75 7.06 17.26"}, "run_times": ["search for the step's paths with the learned potential PET-MAD and D3(BJ) (98 atoms): 1,631 s on 16 vCPUs (AMD EPYC).", "starts for a second search with the learned potential PET-MAD and D3(BJ) (98 atoms): 400 s on 8 vCPUs (AMD EPYC).", "searches for saddles and their ends with a learned potential, and not DFT (98 atoms): 53 s on one shared H100.", "single points on a second search's paths with the learned potential PET-MAD and D3(BJ) (98 atoms): 123 s on 4 vCPUs (AMD EPYC).", "r²SCAN+rVV10 relaxation, with the learned potential PET-MAD choosing the steps, 10 runs (93 to 98 atoms): 46 to 223 s each on 16 vCPUs (AMD EPYC, AMD EPYC 9755, Intel Xeon, Intel Xeon 6975P-C, Intel Xeon Platinum 8488C).", "r²SCAN+rVV10 single point, with a search for lower electronic states, 17 runs (93 to 98 atoms): 87 to 762 s each on 16 vCPUs (AMD EPYC, AMD EPYC 9755, Intel Xeon, Intel Xeon 6975P-C).", "r²SCAN+rVV10 relaxation of a molecule in the DFT code, with the learned potential PET-MAD choosing the steps (5 atoms): 12 s on 8 vCPUs (AMD EPYC).", "r²SCAN+rVV10 single point of a molecule in the DFT code, with a search for lower electronic states, 2 runs (5 atoms): 22 to 68 s each on 8 vCPUs (AMD EPYC, Intel Xeon).", "r²SCAN+rVV10 search for saddles and their ends in the DFT code, with the learned potential PET-MAD choosing the steps (98 atoms): 2,345 s on 16 vCPUs (AMD EPYC 9755).", "rev-vdW-DF2 single point of a molecule in the DFT code, with a search for lower electronic states (5 atoms): 15 s on 8 vCPUs (AMD EPYC).", "RPBE single point of a molecule in the DFT code, with a search for lower electronic states (5 atoms): 9 s on 8 vCPUs (AMD EPYC).", "HSE06-D3(BJ) single point of a molecule in the DFT code, with a search for lower electronic states (5 atoms): 16 s on 8 vCPUs (AMD EPYC).", "ωB97M-V single point of a molecule in the DFT code, with a search for lower electronic states (5 atoms): 39 s on 8 vCPUs (AMD EPYC).", "rev-vdW-DF2 single point, with a search for lower electronic states (93 atoms): 88 s on 16 vCPUs (Intel Xeon).", "RPBE single point, with a search for lower electronic states (93 atoms): 72 s on 16 vCPUs (Intel Xeon).", "HSE06-D3(BJ) single point, with a search for lower electronic states (93 atoms): 1,201 s on 16 vCPUs (AMD EPYC).", "ωB97M-V single point, with a search for lower electronic states (93 atoms): 1,634 s on 16 vCPUs (AMD EPYC).", "rev-vdW-DF2 single points on 3 structures in the DFT code, with a search for lower electronic states, 2 runs (98 atoms): 308 to 377 s each on 16 vCPUs (AMD EPYC 9755, Intel Xeon).", "RPBE single points on 3 structures in the DFT code, with a search for lower electronic states, 2 runs (98 atoms): 107 to 288 s each on 16 vCPUs (AMD EPYC, AMD EPYC 9755).", "HSE06-D3(BJ) single points on 3 structures in the DFT code, with a search for lower electronic states (98 atoms): 2,189 s on 16 vCPUs (Intel Xeon).", "ωB97M-V single points on 3 structures in the DFT code, with a search for lower electronic states (98 atoms): 9,227 s on 16 vCPUs (AMD EPYC 9755).", "r²SCAN+rVV10 single points on 3 structures in the DFT code, with a search for lower electronic states, 2 runs (98 atoms): 1,618 to 1,640 s each on 16 vCPUs (AMD EPYC 9755, Intel Xeon).", "r²SCAN+rVV10 force constants by finite differences in the DFT code, 8 runs (93 to 98 atoms): 746 to 2,104 s each on 16 vCPUs (AMD EPYC 9755, Intel Xeon 6975P-C).", "r²SCAN+rVV10 force constants by finite differences in the DFT code (5 atoms): 70 s on 8 vCPUs (AMD EPYC).", "r²SCAN+rVV10 search for a saddle and its ends in the DFT code, with the learned potential PET-MAD choosing the steps (98 atoms): 585 s on 16 vCPUs (Intel Xeon 6975P-C).", "HSE06-D3(BJ) single points on 3 structures in the DFT code, with a search for lower electronic states (98 atoms): 57 s on one H100.", "ωB97M-V single points on 3 structures in the DFT code, with a search for lower electronic states (98 atoms): 133 s on one H100."]}